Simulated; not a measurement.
{"fragment": "TaCl", "formula": "TaCl", "covered_by": "I*, 4 in the cell, or 2.9 a nm²", "face": "Al₃Ta(110)", "about": "Part of a network of reactions for the thermal atomic layer deposition of Al3Ta on itself. The slab was cut from the crystal at rev-vdW-DF2's lattice (a = 3.846, c = 8.550 Å), and is 8.1 Å thick, with its lowest 57% of atoms held and Al outermost. In rev-vdW-DF2 it had the lowest surface energy of 23 endings of 9 low-index faces that aren't polar, each in its smallest cell, at chemical potentials midway between those of the film's equilibria with its two neighbouring solids. In rev-vdW-DF2's tests of this slab with Cl, CO and an adatom, a finer k-mesh than the energies' moved an energy of adsorption by up to 0.01 eV (0.7%), a wider cell (where the site was the same) by 0.01 eV (0.6%), and more held layers by 0.04 eV (2.3%), where the percentages are of those energies' mean size.", "method": "Plane-wave PAW DFT in our DFT code. rev-vdW-DF2 made the structures and vibrations, from starts that learned potentials proposed, and r²SCAN+rVV10, optB88-vdW and RPBE are single points on those structures. optB88-vdW is close kin to rev-vdW-DF2, so their agreement shows little. RPBE has no dispersion, so it binds large fragments too weakly, to the slab and to each other. A star marks what is adsorbed. Energies are electronic, with no zero-point energy unless they say so. PET-MAD ran with D3 dispersion. The slab is Al66Ta18, with its lowest 48 atoms held, in a cell of 1.40 nm² by 25 Å, with a dipole correction. Its k-mesh is 2×2 shifted for structures and 3×3 for energies, which are extrapolated from a Gaussian smearing of 0.2 eV. Each energy had a search for lower electronic states. rev-vdW-DF2's also tested for a magnet, and the other methods have spin only where it found one. In a bond or a structure the slab's atoms are marked (s) and the layer's (l), and z is from the slab's highest atom under the layer alone. Atoms count as bonded within 1.22 times the sum of their covalent radii plus 0.1 Å, and hollows of different stacking aren't told apart. Wavenumbers are with the slab held still, so by the reduced mass the stretch of a bond to one of its atoms is too low, by up to about half where that atom is much the lighter. The layer is held still too, so the stretch of a heavy atom's bond to one of its light atoms can be several times too low. The layer's copies are spectators, and whatever the equation names is added to them. Every structure has that same count, which stay whole on the slab but are arranged anew, and its energy is taken against the layer alone, as its own search arranged it, which needn't be the lowest way. What is added can squeeze the spectators into the rest of a small cell, which can cost more than on a wide face at this coverage. Only a metal atom that is added, bare or in a complex, may bond to spectators, and not if one of its ligands is their like. Any other bond to one counts as another species, and so as another step. Whether such a layer would form, or last at a process's temperature, isn't tested here.", "the_layer_alone_in_rev-vdW-DF2": {"copies_by_their_bonds": {"I to 2 Al": 4}}, "known_errors": ["Against 9 binding energies of H, O and small molecules on Ru, Rh and Ir, derived from measurements, the mean absolute error was 0.33 eV (29% of the mean size) in rev-vdW-DF2, 0.49 (43%) in r²SCAN+rVV10, 0.33 (29%) in optB88-vdW and 0.29 (25%) in RPBE. In rev-vdW-DF2, all of them were too strong. RPBE's error is mostly that of NH₃ and two alkanes, which it binds too weakly or not at all. In rev-vdW-DF2, 7 differences between them of over 0.2 eV (0.61 on average) were 25% off, and 100% had the right sign. So rev-vdW-DF2 missed our pass mark (0.2 eV and 25%, with differences under 50% off and 85% right in sign). Trends between faces are barely tested. No measured case had a halogen, a precursor or a large ligand, or was on Mo or a compound.", "In all 26 whole reactions that were checked against tabulated enthalpies (of metal halides, carbonyls and RuO₄), all four methods put the way from the gaseous precursor to the film too far uphill, by a mean 1.6 to 1.9 eV a molecule (47% to 57% of the mean size). Their spread doesn't show this error, and how it's shared among the steps is unknown.", "That check is of clean faces. Among spectators only two values were checked, water's binding among O on Ru and CO's barrier to burning among O on Rh (with 0.44 of a layer, against the measured 0.5), and the mean absolute error was 0.18 eV (20% of the mean size) in rev-vdW-DF2, 0.33 (37%) in r²SCAN+rVV10, 0.18 (21%) in optB88-vdW and 0.27 (30%) in RPBE. These are too few for a pass.", "A lower arrangement may exist. A fragment that is no step's reactant has seldom had such a start.", "Of 161 random states and tops on covered faces, a search twice as long from another seed found one lower by over 0.1 eV for 29 (18%), by 1.12 eV at most, and only a higher one for 25. It found one for 1 of the 2 that had none.", "In 14 random cases with no spin in the narrower cells, VASP's r²SCAN+rVV10 gave the saddles' heights over their two ends within 0.008 eV of this program's on average (1.0% of their mean size), and 0.04 eV at worst."], "search": "The learned potential PET-MAD relaxed 68 starts, and then 32 changes to the lowest. Some were set aside, as a spectator rose out of contact with the slab (3 starts). Another learned potential relaxed the lowest again. DFT relaxed 5 of the proposed structures.", "reaction": "Ta(solid) + HCl(g) → TaCl* + 0.5 H2(g)", "its_energy_eV": {"covered": {"rev-vdW-DF2": -0.71, "r²SCAN+rVV10": -0.74, "optB88-vdW": -0.78, "RPBE": -0.37, "range": "0.41 eV, 63% of their mean size (0.07 eV without RPBE)", "signs": "agree"}, "clean": {"rev-vdW-DF2": -0.19, "r²SCAN+rVV10": -0.28, "optB88-vdW": -0.32, "RPBE": -0.21}}, "rise_from_the_clean_face_eV": {"rev-vdW-DF2": -0.52, "r²SCAN+rVV10": -0.47, "optB88-vdW": -0.46, "RPBE": -0.15, "range": "0.37 eV, 93% of their mean size (0.06 eV without RPBE)", "signs": "agree"}, "in_rev-vdW-DF2": {"bonded": "Ta to 4 Al and 1 Ta; Ta to a spectator's I (×2)", "bonded_on_the_clean_face": "Ta to 5 Al", "bonds_to_the_slab_Å": {"Ta1–Ta(s)": [2.66], "Ta1–Al(s)": [2.71, 2.86, 2.96, 3.07]}, "own_bonds_Å": {"Ta1–Cl2": 2.37}, "bader_charge_e": -0.01, "bader_charges_e": {"Ta1": 0.61, "Cl2": -0.62}, "work_function_eV": {"the_layer_alone": 4.75, "with_it": 4.73}, "wavenumbers_cm-1": "58 84 87 114 151 309", "to_the_nearest_spectators_Å": ["Ta1–I(l) 2.81", "Ta1–I(l) 2.96", "Cl2–I(l) 4.64"], "structure_Å": "Ta1 0.00 0.00 1.28; Cl2 -1.96 -0.55 2.48; Ta(s) -0.18 0.18 -1.37; Al(s) 1.18 -2.12 0.07; Al(s) -1.54 2.31 -0.03; Al(s) -1.54 -2.04 -0.01; Al(s) 1.24 2.38 0.03; I(l) 2.35 -0.70 2.63; I(l) 0.18 2.61 2.66; I(l) -5.59 2.35 2.42"}, "notes_on_the_results": {"doubts": ["In rev-vdW-DF2 1 of 5 starts of TaCl* didn't stay as they were. The lowest of those bonded to a spectator, or changed or pushed off one, 0.07 eV above the given state."]}, "run_times": ["a search for a fragment's layers with the learned potential PET-MAD (102 atoms): 1,970 s on 16 vCPUs (AMD EPYC).", "anneals by molecular dynamics, and relaxations with a learned potential, and not DFT (88 atoms): 87 s on one shared H100.", "relaxations with a learned potential, and not DFT, 2 runs (88 to 90 atoms): 1 s each on one shared H100.", "rev-vdW-DF2 relaxation of a slab in our DFT code, 10 runs (88 to 90 atoms): 58 to 699 s each on 16 vCPUs (AMD EPYC, Intel Xeon).", "rev-vdW-DF2 single point on a slab in our DFT code, with a search for lower electronic states, 3 runs (88 to 90 atoms): 101 to 476 s each on 16 vCPUs (AMD EPYC, Intel Xeon).", "a search for a fragment's poses with the learned potential PET-MAD (86 atoms): 156 s on 16 vCPUs (AMD EPYC).", "a search for a fragment's poses among spectators with the learned potential PET-MAD (90 atoms): 312 s on 16 vCPUs (AMD EPYC).", "r²SCAN+rVV10 single point on a slab in our DFT code, with a search for lower electronic states, 2 runs (88 to 90 atoms): 186 to 188 s each on 16 vCPUs (AMD EPYC).", "optB88-vdW single point on a slab in our DFT code, with a search for lower electronic states, 2 runs (88 to 90 atoms): 72 to 77 s each on 16 vCPUs (AMD EPYC).", "RPBE single point on a slab in our DFT code, with a search for lower electronic states, 2 runs (88 to 90 atoms): 42 to 53 s each on 16 vCPUs (AMD EPYC).", "rev-vdW-DF2 force constants of an adsorbate by finite differences in our DFT code (90 atoms): 244 s on 16 vCPUs (Intel Xeon)."]}